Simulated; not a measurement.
{"subject": "a clean grain boundary", "material": "Ta (bcc)", "boundary": "Σ17 (223)[1-10] symmetric tilt boundary", "method": "Plane-wave PAW DFT in our DFT code, at 0 K, without vibrations or spin–orbit coupling. The cell is a periodic bicrystal of 60 atoms, with two equivalent boundaries about 12 Å apart. r²SCAN relaxed its atoms (to 0.01 eV/Å, from a shaken start in place of the program's test for saddles) and its third vector, with the other two held at r²SCAN's bulk lattice. The boundary's energy is the bicrystal's excess over the perfect crystal, on the same k-points in the plane. The work of separation is the energy to part one boundary into two faces in the same repeat, so it has no plastic work and no larger reconstruction. The faces are as the cut leaves them, and may keep part of the boundary. r²SCAN relaxed the faces on a coarser mesh, and their energy is on the bicrystal's. The values in PBEsol and RPBE are single points on r²SCAN's structures, scaled evenly to each method's own bulk volume. The bicrystal's mesh has 80 k-points, a Gaussian smearing of 0.15 eV is extrapolated to none, and the smooth cutoff's middle is 450 eV in r²SCAN, 450 eV in PBEsol and 450 eV in RPBE. The search for lower electronic states was on for these energies.", "search": "Potentials only proposed the structures. 4,272 trials, many with annealing, varied the grains' slide and the boundary's number of atoms, in repeats of up to 2 coincidence cells. Most ran on the learned potential NEP89, and the learned potential PET-MAD ranked the best. The first two searches, which were independent, did not end on the same energy. r²SCAN relaxed 4 candidates, and this is the lowest that ended soundly, or the simplest within 0.003 J/m² plus 0.7% of it. The cut is the weakest that the potential found among 52 flat and wavy ones, with the two weakest compared in r²SCAN.", "lab_check": "This sort missed its lab check, of clean boundaries in metals. The median of three of our higher-energy boundaries stood for a polycrystal. The energies were measured hot, and ours are at 0 K. Works of separation are unchecked.", "our_tests": "These are of samples from all our crystals. Of 62 boundaries searched again, about three times as long and from other seeds, 4 fell by 3 to 5% in energy and no other by over 1%. In 30, grains 1.7 times as thick changed the energy by 1.3% on average (at most 6.5%), and the excess volume by 0.03 Å (10% of its mean). Relaxing 13 again, with no symmetry and the program's own tolerances and test for saddles, left 12 within 0.5%, while one grain of the other transformed. On six, VASP's r²SCAN was within 3% of our DFT code's in the work of separation, and in the energy within 4%, or 0.003 J/m² for a twin of 0.02.", "doubts": ["Some of these results are doubtful; see the notes after them."], "geometry": {"relation": "The upper grain is the lower one turned by 180° about the boundary's normal.", "disorientation_deg": 61.9, "lower_grain's_directions": {"x": "[1-10]", "y": "[33-4]"}, "r²SCAN_lattice_constants_A": [3.305, 3.305, 3.305], "in_series": ["symmetric tilt about [1-10], at 86.6° (the tilt angle, which is 0° on (001))"]}, "boundary_energy_J_m2": {"r²SCAN": 1.184, "PBEsol": 1.2, "RPBE": 1.103}, "work_of_separation_J_m2": {"r²SCAN": 4.73, "PBEsol": 4.81, "RPBE": 4.06}, "agreement": "The methods agree on the sign of the boundary's energy, and span 8% of r²SCAN's value. The methods agree on the sign of the work of separation, and span 16% of r²SCAN's value.", "r²SCAN_plain_faces": {"about": "r²SCAN relaxed the perfect crystal's slab, 14 Å thick or more and in its smallest repeat, at the flat cut on this plane that the potential found weakest. Where the grains' planes differ, it's the mean of their two slabs. The work to those faces is the work of that cleaving less the boundary's energy.", "work_of_cleaving_the_perfect_crystal_J_m2": 5.93, "work_of_separation_to_those_faces_J_m2": 4.74}, "r²SCAN_form": {"about": "A bond joins atoms within 3.99 Å. An atom is disturbed if its nearest shells, of twelve or more atoms, lie, as a root mean square, over a tenth of the shortest bond from their places in either grain. A hole's radius is the distance from its middle to the nearest nucleus. Counts are for one boundary.", "excess_volume_A3_per_A2": 0.08, "repeat_in_coincidence_cells": 1, "repeat's_area_A2": 45.0, "the_boundary's_plane_is": "no mirror or glide plane", "disturbed_atoms_per_nm2": 26.6, "net_bonds_missing_per_nm2": 4.4, "bonds_cut_in_separation_per_nm2": 57.7, "shortest_distances_A": {"bicrystal": {"Ta–Ta": 2.56}, "bulk": {"Ta–Ta": 2.86}}, "roomiest_hole's_radius_A": {"bicrystal": 2.12, "bulk": 1.85}}, "r²SCAN_sites": {"about": "The 12 most disturbed of the boundary's unlike sites, and then the bulk's.", "columns": ["element", "height_over_the_boundary_A", "in_each_repeat", "bonds", "shortest_bond_A", "mean_bond_A", "voronoi_volume_A3", "bader_charge_e"], "rows": [["Ta", -0.19, 1, 11, 2.56, 2.89, 17.2, -0.28], ["Ta", 0.31, 1, 15, 2.68, 3.2, 19.7, 0.03], ["Ta", -2.66, 1, 12, 2.56, 2.93, 17.0, -0.24], ["Ta", 1.33, 1, 13, 2.69, 2.98, 17.5, -0.02], ["Ta", -0.05, 1, 14, 2.68, 3.09, 18.3, 0.01], ["Ta", 1.37, 1, 14, 2.8, 3.06, 18.3, 0.04], ["Ta", 1.46, 1, 15, 2.81, 3.15, 19.3, 0.16], ["Ta", -1.65, 1, 14, 2.74, 3.12, 19.7, 0.14], ["Ta", -1.32, 1, 14, 2.69, 3.06, 18.1, 0.04], ["Ta", -0.01, 1, 14, 2.71, 3.05, 17.7, 0.02], ["Ta", 2.42, 1, 14, 2.62, 3.06, 17.5, -0.13], ["Ta", -3.4, 1, 14, 2.78, 3.13, 19.4, 0.06], ["Ta", "bulk", null, 14, 2.86, 3.05, 18.0, 0.0]]}, "r²SCAN_other_forms": [{"repeat_in_coincidence_cells": 1, "boundary_energy_J_m2": 1.204, "excess_volume_A3_per_A2": 0.06}, {"repeat_in_coincidence_cells": 2, "boundary_energy_J_m2": 1.205, "excess_volume_A3_per_A2": 0.07}], "r²SCAN_structure": {"about": "The relaxed bicrystal, in Cartesian Å. One boundary lies at z = 12.10, and the other at about 0.", "cell": [[4.674, 0.0, 0.0], [2.337, 9.635, 0.0], [0.0, 0.0, 24.203]], "atoms": ["Ta 4.67 0.21 0.31", "Ta 4.67 2.90 1.33", "Ta 4.67 5.74 1.37", "Ta 4.67 8.54 1.46", "Ta 2.34 1.66 2.42", "Ta 2.34 4.55 2.73", "Ta 2.34 7.40 2.83", "Ta 4.67 0.53 3.42", "Ta 4.67 3.39 3.98", "Ta 4.67 6.27 4.12", "Ta 4.67 9.06 4.56", "Ta 2.34 2.22 5.16", "Ta 2.34 5.11 5.39", "Ta 2.34 7.96 5.73", "Ta 4.67 1.08 6.33", "Ta 4.67 3.91 6.67", "Ta 4.67 6.80 6.83", "Ta 4.67 9.62 7.53", "Ta 2.34 2.74 7.95", "Ta 2.34 5.61 8.11", "Ta 2.34 8.55 8.71", "Ta 4.67 1.67 9.20", "Ta 4.67 4.43 9.40", "Ta 4.67 7.24 9.44", "Ta 2.34 0.62 10.45", "Ta 2.34 3.39 10.69", "Ta 2.34 6.26 10.78", "Ta 4.67 7.93 11.91", "Ta 4.67 2.45 12.05", "Ta 4.67 5.16 12.09", "Ta 2.34 9.42 12.42", "Ta 2.34 6.74 13.43", "Ta 2.34 3.89 13.47", "Ta 2.34 1.09 13.56", "Ta 4.67 7.97 14.53", "Ta 4.67 5.08 14.83", "Ta 4.67 2.23 14.93", "Ta 2.34 9.11 15.53", "Ta 2.34 6.25 16.08", "Ta 2.34 3.37 16.22", "Ta 2.34 0.58 16.66", "Ta 4.67 7.41 17.26", "Ta 4.67 4.53 17.49", "Ta 4.67 1.67 17.83", "Ta 2.34 8.56 18.43", "Ta 2.34 5.72 18.77", "Ta 2.34 2.83 18.93", "Ta 2.34 0.02 19.63", "Ta 4.67 6.90 20.05", "Ta 4.67 4.02 20.21", "Ta 4.67 1.09 20.81", "Ta 2.34 7.97 21.30", "Ta 2.34 5.20 21.50", "Ta 2.34 2.39 21.54", "Ta 4.67 9.02 22.55", "Ta 4.67 6.24 22.79", "Ta 4.67 3.38 22.88", "Ta 2.34 1.70 24.01", "Ta 2.34 7.19 24.15", "Ta 2.34 4.48 24.19"]}, "notes_on_the_results": {"doubts": ["The grains are distorted even in their middles (an atom's neighbours lie up to 0.19 Å from their places), so the two boundaries interact. ", "Its other forms may differ from it only in their grains' thickness.", "In r²SCAN the cleaved cell is spin-polarised."]}, "run_times": ["search for the boundary's low forms, on the learned potential NEP89 (in LAMMPS) and the learned potential PET-MAD, 4 runs: 466 to 610 s each on 16 vCPUs (AMD EPYC).", "r²SCAN relaxation of the bulk, in our DFT code (1 atoms): 16 s on 16 vCPUs (AMD EPYC).", "r²SCAN relaxation of one form of the boundary, with single points of it and of the perfect crystal, in our DFT code, 4 runs (60 to 122 atoms): 589 to 2,592 s each on 16 vCPUs (AMD EPYC 9755, Intel Xeon 6975P-C).", "r²SCAN single points of the bicrystal and the perfect crystal, in our DFT code, 2 runs (60 to 62 atoms): 970 to 2,760 s each on 16 vCPUs (AMD EPYC, Intel Xeon).", "search for the weakest cut, on the learned potential PET-MAD (60 atoms): 37 s on 16 vCPUs (AMD EPYC).", "r²SCAN relaxation and single point of the cleaved cell, in our DFT code, 3 runs (35 to 60 atoms): 4,548 to 8,828 s each on 16 vCPUs (AMD EPYC, Intel Xeon).", "PBEsol relaxation of the bulk, in our DFT code (1 atoms): 15 s on 16 vCPUs (AMD EPYC).", "PBEsol single points of the bicrystal and the perfect crystal, in our DFT code (60 atoms): 713 s on 16 vCPUs (AMD EPYC).", "PBEsol single point of the cleaved cell, in our DFT code (60 atoms): 813 s on 16 vCPUs (AMD EPYC).", "RPBE relaxation of the bulk, in our DFT code (1 atoms): 19 s on 16 vCPUs (AMD EPYC).", "RPBE single points of the bicrystal and the perfect crystal, in our DFT code (60 atoms): 536 s on 16 vCPUs (AMD EPYC).", "RPBE single point of the cleaved cell, in our DFT code (60 atoms): 1,444 s on 16 vCPUs (Intel Xeon).", "r²SCAN single points of the bicrystal and the perfect crystal, in our DFT code (122 atoms): 4,357 s on 32 vCPUs (AMD EPYC 9755).", "search for the perfect crystal's weakest flat cut, on the learned potential PET-MAD (35 atoms): 23 s on 8 vCPUs (AMD EPYC)."]}